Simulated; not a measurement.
{"material": "amorphous Si₀.₈Nd₀.₂O₁.₉ on GaN", "family": "amorphous insulators on GaN and silicon carbide", "design": {"channel": "GaN", "host": "Si", "guest": "Nd", "share": 0.2, "nitrogen": 0}, "what": "one periodic stack of amorphous Si₀.₈Nd₀.₂O₁.₉ and GaN(0001), with two interfaces", "formula": "Ga120Nd8H18N120O85Si32", "method": "Quenched from the melt with the learned potential PET-MAD, and partly relaxed in r²SCAN (our DFT code) with the channel's inner planes held. The barriers use this stack's line-up, HSE06 edges for the channel, and dielectric-dependent PBE0 edges for the vibrating glass. The channel is two mirrored halves, whose backs are capped with hydrogen and face each other across a gap.", "check_against_measurements": {"summary": "Barriers for holes were compared with 18 photoemission values from three groups, mostly of simple oxides on GaN. A change of insulator within one group's values was 0.63 eV off, against 1.03 eV for predicting no change, but among the metal oxides alone it was hardly better than predicting no change. Barriers for electrons failed the same check (1.6 eV off, no better than no change), and oxynitrides, the interface's own dipole and the other properties are unchecked.", "properties": {"barrier for holes": {"bar": "missed, with an error in a change of 0.63 eV, where 0.5 was allowed and predicting no change gives 1.03", "least_change_taken_as_resolved": "0.65 eV"}}, "failed": {"barrier for electrons": "an error in a change of 1.63 eV, against a bar of 0.50 and 1.60 for predicting no change"}}, "known_limit": "Against 12 measured cases on GaN and SiC, ten of this method's conduction edges were within about 0.8 eV, as often high as low. MgO's was about 3 eV too low, and that of an oxide of Al and Ti 1.5 eV too high. So a change in the barrier for electrons between insulators was no better than predicting none. Where our DFT code holds a lanthanide's 4f shell in the core, it uses pslibrary's PAW files with an added f projector. That projector was set by agreement with VASP, so a repeat in VASP isn't wholly independent.", "caveats": ["The learned potential treated Nd as La. DFT has Nd with its 4f shell in the core, so the edges leave out any 4f levels.", "By our own rule, a cell is partly crystallised if its cations' strongest Bragg peak is over half a perfect crystal's. Glassy ones have 0.15 to 0.4 of it, and some lie between.", "The hybrid's gaps of these glasses can miss those of real films by about 2 eV either way. Silica's is 9.9 eV against a measured 8.9 (Afanas'ev and Stesmans, 2000), and MgO's barriers on GaN are 2.3 eV for holes and 0.1 for electrons, against a measured 1.2 and 2.8 (Supardan and colleagues, 2019)."], "against_photoemission": "This very pair wasn't compared. In the check's SiO₂ on GaN, the barrier for holes is within 0.1 eV of the median of 2 series of measurements (whose values span 1.2 eV). This design may miss by another amount.", "quench_ps": 13.8, "partly_crystallised": false, "strongest_bragg_peak_of_the_cations": 0.189, "barriers_ev": {"electrons": 3.264, "holes": 1.526}, "r2scan_gap_at_one_k_point_ev": 2.036, "largest_force_left_ev_angstrom": 0.025, "structure_from_learned_potential": {"lattice_angstrom": [[9.567, 5.524, 0.0], [-9.567, 5.524, 0.0], [0.0, 0.0, 47.655]], "sites_fractional": [["Ga", 0.9985, 0.4995, 0.5842], ["Ga", 0.1692, 0.8371, 0.5875], ["Ga", 0.9846, 0.9798, 0.5886], ["Ga", 0.1669, 0.3285, 0.5873], ["Ga", 0.3297, 0.6655, 0.5882], ["Ga", 0.333, 0.1648, 0.5882], ["Ga", 0.495, 0.4987, 0.5895], ["Ga", 0.665, 0.8311, 0.5902], ["Ga", 0.5012, 0.9992, 0.5866], ["Ga", 0.6628, 0.3344, 0.5908], ["Ga", 0.8359, 0.6822, 0.5889], ["Ga", 0.8329, 0.1685, 0.5879], ["N", 0.1639, 0.6667, 0.575], ["N", 0.3356, 0.0008, 0.5736], ["N", 0.1577, 0.1539, 0.5765], ["N", 0.3304, 0.5001, 0.5748], ["N", 0.4989, 0.8299, 0.5754], ["N", 0.497, 0.3341, 0.5755], ["N", 0.6614, 0.6632, 0.5758], ["N", 0.8291, 0.9996, 0.5756], ["N", 0.667, 0.1701, 0.5755], ["N", 0.8331, 0.5066, 0.5777], ["N", 0.0054, 0.831, 0.5728], ["N", 0.0017, 0.3348, 0.5748], ["Ga", 0.1674, 0.6678, 0.5336], ["Ga", 0.3336, 0.0004, 0.5336], ["Ga", 0.1654, 0.1638, 0.5347], ["Ga", 0.3338, 0.5003, 0.5341], ["Ga", 0.5005, 0.8328, 0.5343], ["Ga", 0.4996, 0.3336, 0.5346], ["Ga", 0.6654, 0.666, 0.5347], ["Ga", 0.8327, 0.9996, 0.5344], ["Ga", 0.6665, 0.1674, 0.5344], ["Ga", 0.8319, 0.5012, 0.5346], ["Ga", 0.0009, 0.8332, 0.5331], ["Ga", 0.0005, 0.3328, 0.5335], ["N", 0.0, 0.5, 0.5208], ["N", 0.1667, 0.8333, 0.5208], ["N", 0.0, 0.0, 0.5208], ["N", 0.1667, 0.3333, 0.5208], ["N", 0.3333, 0.6667, 0.5208], ["N", 0.3333, 0.1667, 0.5208], ["N", 0.5, 0.5, 0.5208], ["N", 0.6667, 0.8333, 0.5208], ["N", 0.5, 0.0, 0.5208], ["N", 0.6667, 0.3333, 0.5208], ["N", 0.8333, 0.6667, 0.5208], ["N", 0.8333, 0.1667, 0.5208], ["Ga", 0.0, 0.5, 0.4798], ["Ga", 0.1667, 0.8333, 0.4798], ["Ga", 0.0, 0.0, 0.4798], ["Ga", 0.1667, 0.3333, 0.4798], ["Ga", 0.3333, 0.6667, 0.4798], ["Ga", 0.3333, 0.1667, 0.4798], ["Ga", 0.5, 0.5, 0.4798], ["Ga", 0.6667, 0.8333, 0.4798], ["Ga", 0.5, 0.0, 0.4798], ["Ga", 0.6667, 0.3333, 0.4798], ["Ga", 0.8333, 0.6667, 0.4798], ["Ga", 0.8333, 0.1667, 0.4798], ["N", 0.1667, 0.6667, 0.4663], ["N", 0.3333, 1.0, 0.4663], ["N", 0.1667, 0.1667, 0.4663], ["N", 0.3333, 0.5, 0.4663], ["N", 0.5, 0.8333, 0.4663], ["N", 0.5, 0.3333, 0.4663], ["N", 0.6667, 0.6667, 0.4663], ["N", 0.8333, 1.0, 0.4663], ["N", 0.6667, 0.1667, 0.4663], ["N", 0.8333, 0.5, 0.4663], ["N", 0.0, 0.8333, 0.4663], ["N", 1.0, 0.3333, 0.4663], ["Ga", 0.1667, 0.6667, 0.4253], ["Ga", 0.3333, 1.0, 0.4253], ["Ga", 0.1667, 0.1667, 0.4253], ["Ga", 0.3333, 0.5, 0.4253], ["Ga", 0.5, 0.8333, 0.4253], ["Ga", 0.5, 0.3333, 0.4253], ["Ga", 0.6667, 0.6667, 0.4253], ["Ga", 0.8333, 1.0, 0.4253], ["Ga", 0.6667, 0.1667, 0.4253], ["Ga", 0.8333, 0.5, 0.4253], ["Ga", 0.0, 0.8333, 0.4253], ["Ga", 1.0, 0.3333, 0.4253], ["N", 0.0, 0.5, 0.4118], ["N", 0.1667, 0.8333, 0.4118], ["N", 0.0, 0.0, 0.4118], ["N", 0.1667, 0.3333, 0.4118], ["N", 0.3333, 0.6667, 0.4118], ["N", 0.3333, 0.1667, 0.4118], ["N", 0.5, 0.5, 0.4118], ["N", 0.6667, 0.8333, 0.4118], ["N", 0.5, 0.0, 0.4118], ["N", 0.6667, 0.3333, 0.4118], ["N", 0.8333, 0.6667, 0.4118], ["N", 0.8333, 0.1667, 0.4118], ["Ga", 0.0, 0.5, 0.3708], ["Ga", 0.1667, 0.8333, 0.3708], ["Ga", 0.0, 0.0, 0.3708], ["Ga", 0.1667, 0.3333, 0.3708], ["Ga", 0.3333, 0.6667, 0.3708], ["Ga", 0.3333, 0.1667, 0.3708], ["Ga", 0.5, 0.5, 0.3708], ["Ga", 0.6667, 0.8333, 0.3708], ["Ga", 0.5, 0.0, 0.3708], ["Ga", 0.6667, 0.3333, 0.3708], ["Ga", 0.8333, 0.6667, 0.3708], ["Ga", 0.8333, 0.1667, 0.3708], ["N", 0.1667, 0.6667, 0.3573], ["N", 0.3333, 1.0, 0.3573], ["N", 0.1667, 0.1667, 0.3573], ["N", 0.3333, 0.5, 0.3573], ["N", 0.5, 0.8333, 0.3573], ["N", 0.5, 0.3333, 0.3573], ["N", 0.6667, 0.6667, 0.3573], ["N", 0.8333, 1.0, 0.3573], ["N", 0.6667, 0.1667, 0.3573], ["N", 0.8333, 0.5, 0.3573], ["N", 0.0, 0.8333, 0.3573], ["N", 1.0, 0.3333, 0.3573], ["H", 0.3333, 1.0, 0.3359], ["H", 0.1667, 0.1667, 0.3359], ["H", 0.3333, 0.5, 0.3359], ["H", 0.5, 0.8333, 0.3359], ["H", 0.6667, 0.6667, 0.3359], ["H", 0.6667, 0.1667, 0.3359], ["H", 0.8333, 0.5, 0.3359], ["H", 0.0, 0.8333, 0.3359], ["H", 1.0, 0.3333, 0.3359], ["Ga", 0.9972, 0.5109, 0.0011], ["Ga", 0.1578, 0.8208, 0.9967], ["Ga", 0.0025, 0.9991, 0.9996], ["Ga", 0.1646, 0.3391, 0.9978], ["Ga", 0.3465, 0.6737, 0.9986], ["Ga", 0.3305, 0.1621, 0.004], ["Ga", 0.5017, 0.4946, 0.9998], ["Ga", 0.6751, 0.8329, 0.0014], ["Ga", 0.5026, 0.9988, 0.0043], ["Ga", 0.6619, 0.3267, 0.001], ["Ga", 0.8522, 0.6592, 0.0004], ["Ga", 0.8357, 0.1696, 0.0008], ["N", 0.1781, 0.6682, 0.0126], ["N", 0.3275, 0.9931, 0.0144], ["N", 0.166, 0.1717, 0.0124], ["N", 0.3364, 0.5018, 0.0116], ["N", 0.5079, 0.8331, 0.0147], ["N", 0.4968, 0.3286, 0.0151], ["N", 0.6757, 0.6611, 0.0116], ["N", 0.8387, 0.0024, 0.0135], ["N", 0.6698, 0.1666, 0.0148], ["N", 0.8241, 0.4876, 0.016], ["N", 0.0037, 0.8346, 0.0137], ["N", 0.0018, 0.3418, 0.0132], ["Ga", 0.169, 0.6679, 0.0538], ["Ga", 0.3313, 0.998, 0.0548], ["Ga", 0.1658, 0.1677, 0.0541], ["Ga", 0.3332, 0.5003, 0.0534], ["Ga", 0.5004, 0.8322, 0.0551], ["Ga", 0.5003, 0.3334, 0.0553], ["Ga", 0.6682, 0.6652, 0.0537], ["Ga", 0.8343, 0.0005, 0.0544], ["Ga", 0.668, 0.1677, 0.0552], ["Ga", 0.832, 0.4984, 0.0557], ["Ga", 0.0012, 0.8337, 0.0544], ["Ga", 0.0006, 0.3351, 0.0541], ["N", 0.0, 0.5, 0.0679], ["N", 0.1667, 0.8333, 0.0679], ["N", 0.0, 0.0, 0.0679], ["N", 0.1667, 0.3333, 0.0679], ["N", 0.3333, 0.6667, 0.0679], ["N", 0.3333, 0.1667, 0.0679], ["N", 0.5, 0.5, 0.0679], ["N", 0.6667, 0.8333, 0.0679], ["N", 0.5, 0.0, 0.0679], ["N", 0.6667, 0.3333, 0.0679], ["N", 0.8333, 0.6667, 0.0679], ["N", 0.8333, 0.1667, 0.0679], ["Ga", 0.0, 0.5, 0.109], ["Ga", 0.1667, 0.8333, 0.109], ["Ga", 0.0, 0.0, 0.109], ["Ga", 0.1667, 0.3333, 0.109], ["Ga", 0.3333, 0.6667, 0.109], ["Ga", 0.3333, 0.1667, 0.109], ["Ga", 0.5, 0.5, 0.109], ["Ga", 0.6667, 0.8333, 0.109], ["Ga", 0.5, 0.0, 0.109], ["Ga", 0.6667, 0.3333, 0.109], ["Ga", 0.8333, 0.6667, 0.109], ["Ga", 0.8333, 0.1667, 0.109], ["N", 0.1667, 0.6667, 0.1224], ["N", 0.3333, 1.0, 0.1224], ["N", 0.1667, 0.1667, 0.1224], ["N", 0.3333, 0.5, 0.1224], ["N", 0.5, 0.8333, 0.1224], ["N", 0.5, 0.3333, 0.1224], ["N", 0.6667, 0.6667, 0.1224], ["N", 0.8333, 1.0, 0.1224], ["N", 0.6667, 0.1667, 0.1224], ["N", 0.8333, 0.5, 0.1224], ["N", 0.0, 0.8333, 0.1224], ["N", 1.0, 0.3333, 0.1224], ["Ga", 0.1667, 0.6667, 0.1635], ["Ga", 0.3333, 1.0, 0.1635], ["Ga", 0.1667, 0.1667, 0.1635], ["Ga", 0.3333, 0.5, 0.1635], ["Ga", 0.5, 0.8333, 0.1635], ["Ga", 0.5, 0.3333, 0.1635], ["Ga", 0.6667, 0.6667, 0.1635], ["Ga", 0.8333, 1.0, 0.1635], ["Ga", 0.6667, 0.1667, 0.1635], ["Ga", 0.8333, 0.5, 0.1635], ["Ga", 0.0, 0.8333, 0.1635], ["Ga", 1.0, 0.3333, 0.1635], ["N", 0.0, 0.5, 0.1769], ["N", 0.1667, 0.8333, 0.1769], ["N", 0.0, 0.0, 0.1769], ["N", 0.1667, 0.3333, 0.1769], ["N", 0.3333, 0.6667, 0.1769], ["N", 0.3333, 0.1667, 0.1769], ["N", 0.5, 0.5, 0.1769], ["N", 0.6667, 0.8333, 0.1769], ["N", 0.5, 0.0, 0.1769], ["N", 0.6667, 0.3333, 0.1769], ["N", 0.8333, 0.6667, 0.1769], ["N", 0.8333, 0.1667, 0.1769], ["Ga", 0.0, 0.5, 0.218], ["Ga", 0.1667, 0.8333, 0.218], ["Ga", 0.0, 0.0, 0.218], ["Ga", 0.1667, 0.3333, 0.218], ["Ga", 0.3333, 0.6667, 0.218], ["Ga", 0.3333, 0.1667, 0.218], ["Ga", 0.5, 0.5, 0.218], ["Ga", 0.6667, 0.8333, 0.218], ["Ga", 0.5, 0.0, 0.218], ["Ga", 0.6667, 0.3333, 0.218], ["Ga", 0.8333, 0.6667, 0.218], ["Ga", 0.8333, 0.1667, 0.218], ["N", 0.1667, 0.6667, 0.2314], ["N", 0.3333, 1.0, 0.2314], ["N", 0.1667, 0.1667, 0.2314], ["N", 0.3333, 0.5, 0.2314], ["N", 0.5, 0.8333, 0.2314], ["N", 0.5, 0.3333, 0.2314], ["N", 0.6667, 0.6667, 0.2314], ["N", 0.8333, 1.0, 0.2314], ["N", 0.6667, 0.1667, 0.2314], ["N", 0.8333, 0.5, 0.2314], ["N", 0.0, 0.8333, 0.2314], ["N", 1.0, 0.3333, 0.2314], ["H", 0.3333, 1.0, 0.2528], ["H", 0.1667, 0.1667, 0.2528], ["H", 0.3333, 0.5, 0.2528], ["H", 0.5, 0.8333, 0.2528], ["H", 0.6667, 0.6667, 0.2528], ["H", 0.6667, 0.1667, 0.2528], ["H", 0.8333, 0.5, 0.2528], ["H", 0.0, 0.8333, 0.2528], ["H", 1.0, 0.3333, 0.2528], ["O", 0.7692, 0.2996, 0.7726], ["O", 0.3844, 0.7114, 0.959], ["O", 0.9941, 0.4462, 0.7115], ["O", 0.2795, 0.5128, 0.664], ["Si", 0.9271, 0.3575, 0.7864], ["O", 0.8507, 0.4948, 0.918], ["Si", 0.3225, 0.4172, 0.6446], ["Si", 0.1892, 0.5836, 0.652], ["O", 0.1722, 0.3971, 0.817], ["O", 0.4793, 0.3219, 0.8533], ["O", 0.571, 0.9219, 0.9233], ["O", 0.0334, 0.4621, 0.6408], ["O", 0.8223, 0.351, 0.8725], ["O", 0.852, 0.9261, 0.8659], ["Si", 0.8734, 0.0393, 0.843], ["O", 0.0033, 0.1877, 0.8515], ["Si", 0.3375, 0.9958, 0.6362], ["Si", 0.9905, 0.1032, 0.7862], ["O", 0.8089, 0.2829, 0.6722], ["O", 0.2955, 0.6741, 0.6262], ["O", 0.3613, 0.1582, 0.9627], ["O", 0.2095, 0.696, 0.6755], ["O", 0.2469, 0.0121, 0.7485], ["Si", 0.5717, 0.9465, 0.8542], ["Si", 0.0279, 0.01, 0.9296], ["O", 0.5304, 0.0322, 0.8767], ["O", 0.4539, 0.6845, 0.7072], ["Si", 0.428, 0.4316, 0.852], ["Nd", 0.2138, 0.5469, 0.7339], ["Si", 0.8072, 0.9897, 0.737], ["O", 0.7828, 0.4803, 0.6896], ["O", 0.2406, 0.3392, 0.722], ["O", 0.3489, 0.3286, 0.6689], ["Si", 0.93, 0.2946, 0.6508], ["O", 0.3711, 0.0051, 0.6697], ["O", 0.6372, 0.3405, 0.963], ["Si", 0.7999, 0.6364, 0.6902], ["O", 0.2302, 0.8111, 0.8384], ["O", 0.6502, 0.8272, 0.6292], ["Nd", 0.3395, 0.2629, 0.7608], ["Si", 0.8295, 0.3495, 0.9068], ["O", 0.4998, 0.0191, 0.9667], ["O", 0.0549, 0.8728, 0.8623], ["O", 0.6548, 0.6023, 0.7068], ["O", 0.3054, 0.6186, 0.8991], ["O", 0.9023, 0.385, 0.8191], ["O", 0.4118, 0.036, 0.92], ["O", 0.9297, 0.0105, 0.7578], ["Nd", 0.6883, 0.5675, 0.9148], ["O", 0.509, 0.0997, 0.7576], ["O", 0.5509, 0.6917, 0.9187], ["O", 0.9151, 0.9731, 0.6576], ["O", 0.3615, 0.1479, 0.6264], ["Si", 0.3177, 0.5169, 0.8033], ["O", 0.9236, 0.8612, 0.913], ["Nd", 0.143, 0.626, 0.9287], ["O", 0.9446, 0.2202, 0.7853], ["Si", 0.105, 0.7548, 0.8613], ["Si", 0.9078, 0.8301, 0.879], ["O", 0.1779, 0.0716, 0.9148], ["O", 0.6628, 0.3469, 0.6281], ["O", 0.4717, 0.4447, 0.9621], ["Si", 0.8391, 0.3759, 0.7013], ["O", 0.7315, 0.0458, 0.8451], ["O", 0.3131, 0.8756, 0.7859], ["O", 0.0517, 0.4844, 0.7701], ["Si", 0.9811, 0.0915, 0.6813], ["O", 0.2623, 0.3426, 0.863], ["O", 0.9821, 0.6342, 0.9741], ["O", 0.6756, 0.8159, 0.6784], ["O", 0.326, 0.8409, 0.7314], ["O", 0.2211, 0.8698, 0.959], ["O", 0.3326, 0.487, 0.7711], ["O", 0.4906, 0.3208, 0.9168], ["O", 0.1556, 0.1648, 0.7868], ["O", 0.7953, 0.6694, 0.8764], ["O", 0.4686, 0.4985, 0.6279], ["O", 0.7032, 0.2635, 0.72], ["O", 0.6989, 0.8254, 0.7339], ["Si", 0.3515, 0.954, 0.7558], ["O", 0.3282, 0.6669, 0.8088], ["Si", 0.6142, 0.7253, 0.7079], ["O", 0.0819, 0.4479, 0.8621], ["O", 0.9775, 0.1236, 0.9237], ["Si", 0.6758, 0.1803, 0.7502], ["Nd", 0.4701, 0.8238, 0.6651], ["O", 0.7808, 0.6791, 0.6581], ["Si", 0.5628, 0.0502, 0.9106], ["O", 0.9707, 0.3528, 0.9196], ["Nd", 0.1772, 0.893, 0.7033], ["Si", 0.9424, 0.4476, 0.8501], ["Si", 0.2759, 0.256, 0.699], ["Si", 0.5387, 0.7895, 0.9436], ["O", 0.0209, 0.9794, 0.9625], ["O", 0.489, 0.9261, 0.8254], ["O", 0.1518, 0.7516, 0.8928], ["O", 0.7195, 0.0623, 0.7472], ["Si", 0.3646, 0.0114, 0.9531], ["O", 0.4707, 0.9793, 0.625], ["O", 0.6668, 0.8213, 0.9634], ["O", 0.1928, 0.3226, 0.6247], ["O", 0.1308, 0.1055, 0.6911], ["O", 0.8481, 0.1844, 0.963], ["O", 0.4983, 0.5527, 0.8759], ["Si", 0.1294, 0.3439, 0.8489], ["Nd", 0.5541, 0.2805, 0.6665], ["Si", 0.4587, 0.6653, 0.8896], ["O", 0.1281, 0.3446, 0.9597], ["O", 0.8692, 0.8283, 0.616], ["Si", 0.9819, 0.2463, 0.9429], ["O", 0.8767, 0.0592, 0.7071], ["O", 0.6938, 0.2021, 0.9157], ["Si", 0.4903, 0.3165, 0.9506], ["O", 0.9802, 0.6081, 0.8496], ["O", 0.0207, 0.2435, 0.669], ["O", 0.4368, 0.5024, 0.8215], ["O", 0.1871, 0.8724, 0.6257], ["O", 0.5307, 0.7978, 0.868], ["Nd", 0.3358, 0.1387, 0.8825], ["O", 0.9439, 0.7504, 0.7034], ["Si", 0.3349, 0.8139, 0.8145], ["O", 0.3903, 0.2224, 0.7116], ["O", 0.8549, 0.1932, 0.6253], ["O", 0.9047, 0.9996, 0.8123], ["Si", 0.779, 0.8225, 0.6477]]}, "structure_after_r2scan": {"lattice_angstrom": [[9.567, 5.524, 0.0], [-9.567, 5.524, 0.0], [0.0, 0.0, 47.655]], "sites_fractional": [["Ga", 0.9969, 0.4989, 0.5848], ["Ga", 0.1677, 0.8364, 0.5878], ["Ga", 0.9832, 0.9797, 0.589], ["Ga", 0.1654, 0.3274, 0.5873], ["Ga", 0.3274, 0.6635, 0.588], ["Ga", 0.3323, 0.1641, 0.589], ["Ga", 0.4935, 0.4992, 0.5892], ["Ga", 0.6637, 0.8306, 0.59], ["Ga", 0.4998, 0.9982, 0.5871], ["Ga", 0.6606, 0.3345, 0.5916], ["Ga", 0.834, 0.6815, 0.5892], ["Ga", 0.8311, 0.1676, 0.588], ["N", 0.1624, 0.6663, 0.575], ["N", 0.3345, 0.0003, 0.5739], ["N", 0.1573, 0.1532, 0.5766], ["N", 0.3279, 0.4988, 0.5744], ["N", 0.4967, 0.8288, 0.5754], ["N", 0.4946, 0.3336, 0.5757], ["N", 0.6605, 0.6632, 0.5755], ["N", 0.8281, 0.9994, 0.5754], ["N", 0.6651, 0.1695, 0.5757], ["N", 0.8314, 0.5058, 0.5776], ["N", 0.0039, 0.8307, 0.573], ["N", 0.0002, 0.3342, 0.5749], ["Ga", 0.1669, 0.6677, 0.5338], ["Ga", 0.3336, 0.0005, 0.5338], ["Ga", 0.1654, 0.1635, 0.5349], ["Ga", 0.3334, 0.5003, 0.534], ["Ga", 0.5002, 0.8327, 0.5345], ["Ga", 0.4992, 0.3335, 0.5349], ["Ga", 0.6653, 0.666, 0.5346], ["Ga", 0.8326, 0.9996, 0.5345], ["Ga", 0.6661, 0.1674, 0.5347], ["Ga", 0.8317, 0.5011, 0.5349], ["Ga", 0.0008, 0.8332, 0.5333], ["Ga", 0.0004, 0.3328, 0.5337], ["N", 0.0, 0.5, 0.5208], ["N", 0.1667, 0.8333, 0.5208], ["N", 0.0, 0.0, 0.5208], ["N", 0.1667, 0.3333, 0.5208], ["N", 0.3333, 0.6667, 0.5208], ["N", 0.3333, 0.1667, 0.5208], ["N", 0.5, 0.5, 0.5208], ["N", 0.6667, 0.8333, 0.5208], ["N", 0.5, 0.0, 0.5208], ["N", 0.6667, 0.3333, 0.5208], ["N", 0.8333, 0.6667, 0.5208], ["N", 0.8333, 0.1667, 0.5208], ["Ga", 0.0, 0.5, 0.4798], ["Ga", 0.1667, 0.8333, 0.4798], ["Ga", 0.0, 0.0, 0.4798], ["Ga", 0.1667, 0.3333, 0.4798], ["Ga", 0.3333, 0.6667, 0.4798], ["Ga", 0.3333, 0.1667, 0.4798], ["Ga", 0.5, 0.5, 0.4798], ["Ga", 0.6667, 0.8333, 0.4798], ["Ga", 0.5, 0.0, 0.4798], ["Ga", 0.6667, 0.3333, 0.4798], ["Ga", 0.8333, 0.6667, 0.4798], ["Ga", 0.8333, 0.1667, 0.4798], ["N", 0.1667, 0.6667, 0.4663], ["N", 0.3333, 1.0, 0.4663], ["N", 0.1667, 0.1667, 0.4663], ["N", 0.3333, 0.5, 0.4663], ["N", 0.5, 0.8333, 0.4663], ["N", 0.5, 0.3333, 0.4663], ["N", 0.6667, 0.6667, 0.4663], ["N", 0.8333, 1.0, 0.4663], ["N", 0.6667, 0.1667, 0.4663], ["N", 0.8333, 0.5, 0.4663], ["N", 0.0, 0.8333, 0.4663], ["N", 1.0, 0.3333, 0.4663], ["Ga", 0.1667, 0.6667, 0.4253], ["Ga", 0.3333, 1.0, 0.4253], ["Ga", 0.1667, 0.1667, 0.4253], ["Ga", 0.3333, 0.5, 0.4253], ["Ga", 0.5, 0.8333, 0.4253], ["Ga", 0.5, 0.3333, 0.4253], ["Ga", 0.6667, 0.6667, 0.4253], ["Ga", 0.8333, 1.0, 0.4253], ["Ga", 0.6667, 0.1667, 0.4253], ["Ga", 0.8333, 0.5, 0.4253], ["Ga", 0.0, 0.8333, 0.4253], ["Ga", 1.0, 0.3333, 0.4253], ["N", 0.0, 0.5, 0.4118], ["N", 0.1667, 0.8333, 0.4118], ["N", 0.0, 0.0, 0.4118], ["N", 0.1667, 0.3333, 0.4118], ["N", 0.3333, 0.6667, 0.4118], ["N", 0.3333, 0.1667, 0.4118], ["N", 0.5, 0.5, 0.4118], ["N", 0.6667, 0.8333, 0.4118], ["N", 0.5, 0.0, 0.4118], ["N", 0.6667, 0.3333, 0.4118], ["N", 0.8333, 0.6667, 0.4118], ["N", 0.8333, 0.1667, 0.4118], ["Ga", 0.0, 0.5, 0.3708], ["Ga", 0.1667, 0.8333, 0.3708], ["Ga", 0.0, 0.0, 0.3708], ["Ga", 0.1667, 0.3333, 0.3708], ["Ga", 0.3333, 0.6667, 0.3708], ["Ga", 0.3333, 0.1667, 0.3708], ["Ga", 0.5, 0.5, 0.3708], ["Ga", 0.6667, 0.8333, 0.3708], ["Ga", 0.5, 0.0, 0.3708], ["Ga", 0.6667, 0.3333, 0.3708], ["Ga", 0.8333, 0.6667, 0.3708], ["Ga", 0.8333, 0.1667, 0.3708], ["N", 0.1667, 0.6667, 0.3573], ["N", 0.3333, 1.0, 0.3573], ["N", 0.1667, 0.1667, 0.3573], ["N", 0.3333, 0.5, 0.3573], ["N", 0.5, 0.8333, 0.3573], ["N", 0.5, 0.3333, 0.3573], ["N", 0.6667, 0.6667, 0.3573], ["N", 0.8333, 1.0, 0.3573], ["N", 0.6667, 0.1667, 0.3573], ["N", 0.8333, 0.5, 0.3573], ["N", 0.0, 0.8333, 0.3573], ["N", 1.0, 0.3333, 0.3573], ["H", 0.3333, 1.0, 0.3359], ["H", 0.1667, 0.1667, 0.3359], ["H", 0.3333, 0.5, 0.3359], ["H", 0.5, 0.8333, 0.3359], ["H", 0.6667, 0.6667, 0.3359], ["H", 0.6667, 0.1667, 0.3359], ["H", 0.8333, 0.5, 0.3359], ["H", 0.0, 0.8333, 0.3359], ["H", 1.0, 0.3333, 0.3359], ["Ga", 0.0002, 0.5119, 0.0011], ["Ga", 0.159, 0.8215, 0.9956], ["Ga", 0.0039, 0.0012, 0.9996], ["Ga", 0.1654, 0.341, 0.9979], ["Ga", 0.3481, 0.6759, 0.9985], ["Ga", 0.3322, 0.1649, 0.0035], ["Ga", 0.503, 0.497, 0.9996], ["Ga", 0.6755, 0.8358, 0.0013], ["Ga", 0.503, 0.0014, 0.0038], ["Ga", 0.6644, 0.3297, 0.0008], ["Ga", 0.8535, 0.661, 0.9998], ["Ga", 0.8367, 0.1721, 0.0007], ["N", 0.1806, 0.6709, 0.0127], ["N", 0.3281, 0.9954, 0.0139], ["N", 0.1679, 0.1738, 0.0124], ["N", 0.338, 0.5037, 0.0116], ["N", 0.5085, 0.8359, 0.0146], ["N", 0.4986, 0.3311, 0.0149], ["N", 0.677, 0.664, 0.0112], ["N", 0.8401, 0.0048, 0.0134], ["N", 0.6703, 0.1686, 0.0146], ["N", 0.8273, 0.4909, 0.0157], ["N", 0.0052, 0.8355, 0.0133], ["N", 0.0032, 0.3432, 0.0135], ["Ga", 0.1696, 0.6685, 0.0537], ["Ga", 0.3312, 0.9982, 0.0544], ["Ga", 0.1663, 0.1682, 0.054], ["Ga", 0.3334, 0.5005, 0.0534], ["Ga", 0.5003, 0.8328, 0.055], ["Ga", 0.5004, 0.3335, 0.0551], ["Ga", 0.6686, 0.6656, 0.0535], ["Ga", 0.8345, 0.001, 0.0543], ["Ga", 0.6679, 0.1679, 0.055], ["Ga", 0.8323, 0.4987, 0.0555], ["Ga", 0.0014, 0.8337, 0.0541], ["Ga", 0.0007, 0.3353, 0.0541], ["N", 0.0, 0.5, 0.0679], ["N", 0.1667, 0.8333, 0.0679], ["N", 0.0, 0.0, 0.0679], ["N", 0.1667, 0.3333, 0.0679], ["N", 0.3333, 0.6667, 0.0679], ["N", 0.3333, 0.1667, 0.0679], ["N", 0.5, 0.5, 0.0679], ["N", 0.6667, 0.8333, 0.0679], ["N", 0.5, 0.0, 0.0679], ["N", 0.6667, 0.3333, 0.0679], ["N", 0.8333, 0.6667, 0.0679], ["N", 0.8333, 0.1667, 0.0679], ["Ga", 0.0, 0.5, 0.109], ["Ga", 0.1667, 0.8333, 0.109], ["Ga", 0.0, 0.0, 0.109], ["Ga", 0.1667, 0.3333, 0.109], ["Ga", 0.3333, 0.6667, 0.109], ["Ga", 0.3333, 0.1667, 0.109], ["Ga", 0.5, 0.5, 0.109], ["Ga", 0.6667, 0.8333, 0.109], ["Ga", 0.5, 0.0, 0.109], ["Ga", 0.6667, 0.3333, 0.109], ["Ga", 0.8333, 0.6667, 0.109], ["Ga", 0.8333, 0.1667, 0.109], ["N", 0.1667, 0.6667, 0.1224], ["N", 0.3333, 1.0, 0.1224], ["N", 0.1667, 0.1667, 0.1224], ["N", 0.3333, 0.5, 0.1224], ["N", 0.5, 0.8333, 0.1224], ["N", 0.5, 0.3333, 0.1224], ["N", 0.6667, 0.6667, 0.1224], ["N", 0.8333, 1.0, 0.1224], ["N", 0.6667, 0.1667, 0.1224], ["N", 0.8333, 0.5, 0.1224], ["N", 0.0, 0.8333, 0.1224], ["N", 1.0, 0.3333, 0.1224], ["Ga", 0.1667, 0.6667, 0.1635], ["Ga", 0.3333, 1.0, 0.1635], ["Ga", 0.1667, 0.1667, 0.1635], ["Ga", 0.3333, 0.5, 0.1635], ["Ga", 0.5, 0.8333, 0.1635], ["Ga", 0.5, 0.3333, 0.1635], ["Ga", 0.6667, 0.6667, 0.1635], ["Ga", 0.8333, 1.0, 0.1635], ["Ga", 0.6667, 0.1667, 0.1635], ["Ga", 0.8333, 0.5, 0.1635], ["Ga", 0.0, 0.8333, 0.1635], ["Ga", 1.0, 0.3333, 0.1635], ["N", 0.0, 0.5, 0.1769], ["N", 0.1667, 0.8333, 0.1769], ["N", 0.0, 0.0, 0.1769], ["N", 0.1667, 0.3333, 0.1769], ["N", 0.3333, 0.6667, 0.1769], ["N", 0.3333, 0.1667, 0.1769], ["N", 0.5, 0.5, 0.1769], ["N", 0.6667, 0.8333, 0.1769], ["N", 0.5, 0.0, 0.1769], ["N", 0.6667, 0.3333, 0.1769], ["N", 0.8333, 0.6667, 0.1769], ["N", 0.8333, 0.1667, 0.1769], ["Ga", 0.0, 0.5, 0.218], ["Ga", 0.1667, 0.8333, 0.218], ["Ga", 0.0, 0.0, 0.218], ["Ga", 0.1667, 0.3333, 0.218], ["Ga", 0.3333, 0.6667, 0.218], ["Ga", 0.3333, 0.1667, 0.218], ["Ga", 0.5, 0.5, 0.218], ["Ga", 0.6667, 0.8333, 0.218], ["Ga", 0.5, 0.0, 0.218], ["Ga", 0.6667, 0.3333, 0.218], ["Ga", 0.8333, 0.6667, 0.218], ["Ga", 0.8333, 0.1667, 0.218], ["N", 0.1667, 0.6667, 0.2314], ["N", 0.3333, 1.0, 0.2314], ["N", 0.1667, 0.1667, 0.2314], ["N", 0.3333, 0.5, 0.2314], ["N", 0.5, 0.8333, 0.2314], ["N", 0.5, 0.3333, 0.2314], ["N", 0.6667, 0.6667, 0.2314], ["N", 0.8333, 1.0, 0.2314], ["N", 0.6667, 0.1667, 0.2314], ["N", 0.8333, 0.5, 0.2314], ["N", 0.0, 0.8333, 0.2314], ["N", 1.0, 0.3333, 0.2314], ["H", 0.3333, 1.0, 0.2528], ["H", 0.1667, 0.1667, 0.2528], ["H", 0.3333, 0.5, 0.2528], ["H", 0.5, 0.8333, 0.2528], ["H", 0.6667, 0.6667, 0.2528], ["H", 0.6667, 0.1667, 0.2528], ["H", 0.8333, 0.5, 0.2528], ["H", 0.0, 0.8333, 0.2528], ["H", 1.0, 0.3333, 0.2528], ["O", 0.7665, 0.2931, 0.7718], ["O", 0.3833, 0.7134, 0.9587], ["O", 0.9915, 0.4502, 0.7091], ["O", 0.2723, 0.5078, 0.6641], ["Si", 0.9255, 0.3518, 0.7854], ["O", 0.8413, 0.4963, 0.9161], ["Si", 0.3216, 0.4191, 0.644], ["Si", 0.1823, 0.5787, 0.652], ["O", 0.1774, 0.4009, 0.8144], ["O", 0.4819, 0.3305, 0.8524], ["O", 0.5658, 0.9236, 0.9223], ["O", 0.0273, 0.4566, 0.6407], ["O", 0.8359, 0.3566, 0.8712], ["O", 0.8784, 0.9596, 0.8699], ["Si", 0.8814, 0.0514, 0.8441], ["O", 0.9978, 0.2098, 0.8504], ["Si", 0.3356, 0.992, 0.6368], ["Si", 0.9884, 0.098, 0.7873], ["O", 0.8006, 0.2785, 0.6718], ["O", 0.2895, 0.6671, 0.626], ["O", 0.3675, 0.1653, 0.9621], ["O", 0.2058, 0.6943, 0.6749], ["O", 0.2454, 0.0138, 0.7449], ["Si", 0.5707, 0.9459, 0.8527], ["Si", 0.0336, 0.0202, 0.9297], ["O", 0.5309, 0.0346, 0.8751], ["O", 0.4466, 0.6821, 0.706], ["Si", 0.4298, 0.4397, 0.8508], ["Nd", 0.21, 0.5411, 0.7323], ["Si", 0.8047, 0.9839, 0.7375], ["O", 0.7715, 0.4757, 0.6882], ["O", 0.235, 0.3347, 0.7198], ["O", 0.3556, 0.3325, 0.6674], ["Si", 0.9235, 0.2891, 0.6511], ["O", 0.3692, 0.0009, 0.6703], ["O", 0.6419, 0.3444, 0.9629], ["Si", 0.7936, 0.6343, 0.6894], ["O", 0.2313, 0.8068, 0.8384], ["O", 0.6464, 0.8276, 0.6288], ["Nd", 0.3322, 0.2648, 0.7579], ["Si", 0.8332, 0.3562, 0.9054], ["O", 0.5014, 0.0223, 0.9662], ["O", 0.0643, 0.8827, 0.8627], ["O", 0.6503, 0.6036, 0.7062], ["O", 0.3084, 0.6215, 0.9002], ["O", 0.9079, 0.3966, 0.8171], ["O", 0.4179, 0.0473, 0.9189], ["O", 0.9125, 0.9947, 0.7608], ["Nd", 0.6853, 0.5718, 0.9108], ["O", 0.505, 0.0922, 0.7554], ["O", 0.5563, 0.6981, 0.9185], ["O", 0.9113, 0.9721, 0.6573], ["O", 0.3609, 0.1446, 0.6272], ["Si", 0.3219, 0.523, 0.801], ["O", 0.9341, 0.8675, 0.914], ["Nd", 0.1469, 0.6319, 0.9288], ["O", 0.9366, 0.211, 0.7871], ["Si", 0.1058, 0.7584, 0.8611], ["Si", 0.9189, 0.846, 0.8796], ["O", 0.1835, 0.0884, 0.9148], ["O", 0.6581, 0.3504, 0.6284], ["O", 0.4787, 0.4521, 0.9617], ["Si", 0.8345, 0.3773, 0.7003], ["O", 0.7309, 0.0404, 0.8439], ["O", 0.3066, 0.8886, 0.7863], ["O", 0.0503, 0.4705, 0.7675], ["Si", 0.9835, 0.0883, 0.6812], ["O", 0.2634, 0.3494, 0.8612], ["O", 0.9906, 0.6353, 0.9734], ["O", 0.67, 0.8177, 0.678], ["O", 0.3065, 0.825, 0.7326], ["O", 0.2257, 0.8751, 0.9578], ["O", 0.3381, 0.4872, 0.769], ["O", 0.4976, 0.3292, 0.9162], ["O", 0.1534, 0.1631, 0.785], ["O", 0.7976, 0.6907, 0.8744], ["O", 0.4646, 0.5116, 0.627], ["O", 0.6994, 0.2657, 0.7193], ["O", 0.6897, 0.8219, 0.7337], ["Si", 0.3434, 0.9514, 0.7549], ["O", 0.3249, 0.6713, 0.8041], ["Si", 0.6076, 0.7249, 0.7073], ["O", 0.0976, 0.4719, 0.8587], ["O", 0.9758, 0.129, 0.9246], ["Si", 0.6725, 0.1776, 0.7489], ["Nd", 0.464, 0.8111, 0.6629], ["O", 0.7744, 0.6789, 0.6576], ["Si", 0.5656, 0.0548, 0.9088], ["O", 0.9749, 0.3655, 0.92], ["Nd", 0.1725, 0.8807, 0.7025], ["Si", 0.9497, 0.459, 0.8482], ["Si", 0.2784, 0.2561, 0.697], ["Si", 0.5381, 0.7942, 0.943], ["O", 0.029, 0.9891, 0.9626], ["O", 0.4881, 0.9238, 0.8239], ["O", 0.1479, 0.7484, 0.8925], ["O", 0.7204, 0.0639, 0.7443], ["Si", 0.3689, 0.0182, 0.952], ["O", 0.4672, 0.9733, 0.6254], ["O", 0.6657, 0.833, 0.9635], ["O", 0.1917, 0.3192, 0.6245], ["O", 0.1376, 0.1038, 0.6884], ["O", 0.8496, 0.1965, 0.9632], ["O", 0.4982, 0.5553, 0.876], ["Si", 0.1344, 0.3576, 0.8467], ["Nd", 0.5492, 0.2712, 0.6676], ["Si", 0.4601, 0.6694, 0.8897], ["O", 0.129, 0.3521, 0.96], ["O", 0.8657, 0.8281, 0.6159], ["Si", 0.9831, 0.2552, 0.9429], ["O", 0.8909, 0.0512, 0.7088], ["O", 0.6997, 0.2047, 0.9138], ["Si", 0.4979, 0.3247, 0.9502], ["O", 0.9756, 0.6155, 0.8489], ["O", 0.0138, 0.2389, 0.6696], ["O", 0.4411, 0.5177, 0.8211], ["O", 0.1851, 0.8694, 0.6261], ["O", 0.5296, 0.7988, 0.8674], ["Nd", 0.3458, 0.1548, 0.8834], ["O", 0.9395, 0.7449, 0.7024], ["Si", 0.3323, 0.8161, 0.8131], ["O", 0.3981, 0.2326, 0.7102], ["O", 0.8493, 0.1876, 0.6255], ["O", 0.9212, 0.0031, 0.8153], ["Si", 0.7746, 0.8227, 0.6476]]}, "definitions": "The barrier for holes is the channel's valence edge less the insulator's, and that for electrons is the insulator's conduction edge less the channel's. By our own rule, the glass's valence edge passes over one filled level for every 20 anions, which in oxides usually puts it 0.2 to 0.7 eV under the highest, and with nitrogen can put it further. Its conduction edge passes over up to as many empty levels that are spread over fewer than ten atoms.", "run_times": ["r²SCAN and HSE06 on the channel's crystal in our DFT code (4 atoms): 11 s on 16 vCPUs (Intel Xeon).", "melt, quench and vibrations of the glass with PET-MAD, 6 runs (116 atoms): 2,160 to 2,812 s each on 4 vCPUs (AMD EPYC).", "r²SCAN relaxation of the glass in our DFT code, 6 runs (116 atoms): 204 to 504 s each on 16 vCPUs (AMD EPYC, Intel Xeon).", "levels of the glass in our DFT code, once with HSE06 and twice with dielectric-dependent PBE0, 6 runs (116 atoms): 212 to 333 s each on 16 vCPUs (AMD EPYC).", "melt and quench of the insulator on the channel with PET-MAD, 10 runs (293 atoms): 1,162 to 1,836 s each on 16 vCPUs (AMD EPYC).", "r²SCAN relaxation of the stack in our DFT code, 10 runs (383 atoms): 676 to 1,951 s each on 16 vCPUs (Intel Xeon)."]}